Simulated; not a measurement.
{"formula": "Sn4SbTe2S", "space_group": "P2/m", "property": "Mössbauer parameters", "of": {"nucleus": "119Sn"}, "method": {"name": "r²SCAN+rVV10", "program": "dft", "known_error": "In our tests its isomer shifts missed 27 measured ones by 0.12 mm/s on average, and its splittings were typically a quarter off, and too large for tin(II)."}, "notes": ["The parameters are for atoms at rest. Velocities are for the γ ray of 23.87 keV. The splitting has the sign of eQVzz, for the excited level's tabulated quadrupole moment Q of −132 mb (Stone, IAEA, INDC(NDS)-0833, 2021). A site's number counts its element's sites in the structure's order.", "The isomer shift is against CaSnO₃ or SnO₂, from the density at the nucleus by a straight line that is fitted to the measured shifts of 27 sites. How well it ranks similar crystals hasn't been tested.", "Spin–orbit coupling is left out, which can move the gradients at and beside Sn, Sb and Te. In our tests it moved some heavy elements' by next to nothing, and Bi's in Bi₂Se₃ by over half."], "structure": {"cell": {"a": 7.465, "b": 4.309, "c": 7.567, "beta": 109.56}, "sites": [["Sn", "2m", 0.2651, 0, 0.7713], ["Sn", "2n", 0.2502, 0.5, 0.2337], ["Sb", "1a", 0, 0, 0], ["Te", "1f", 0, 0.5, 0.5], ["Te", "1g", 0.5, 0, 0.5], ["S", "1e", 0.5, 0.5, 0]], "relaxed_in": "r²SCAN+rVV10", "starting_structure": "a calculated one from the Alexandria database"}, "values": {"sites": {"Sn1": {"isomer_shift_mm_per_s": 3.38, "quadrupole_splitting_mm_per_s": 0.98, "Vzz_1e21_V_per_m2": -11.8, "asymmetry": 0.04, "Vzz_axis": "along its bonds to Sb and Te"}, "Sn2": {"isomer_shift_mm_per_s": 3.07, "quadrupole_splitting_mm_per_s": -1.01, "Vzz_1e21_V_per_m2": 12.2, "asymmetry": 0.13, "Vzz_axis": "along its bonds to S and Te"}}, "mean_isomer_shift_mm_per_s": 3.23}, "ground_state": {"method": "r²SCAN+rVV10", "program": "dft", "energy_above_hull_meV_per_atom": 68, "magnetic_order": "none"}, "notes_on_the_results": {"notes": ["By Löwdin's projections, Sn1's valence shell holds 1.83 s and 1.93 p electrons, of which the p orbital along the axis of Vzz holds 0.72 electrons, and the two across it 0.60 each on average; Sn2's valence shell holds 1.75 s and 2.08 p electrons, of which the p orbital along the axis of Vzz holds 0.61 electrons, and the two across it 0.73 each on average. These counts move charge from anions to cations, so they compare only between sites with like neighbours, and to about 0.03 electron. In our tests an imbalance of under 0.2 electron followed the gradient poorly. In a few test crystals an s electron was worth about +3.6 mm/s of shift, and a p electron −0.4."]}, "run_times": {"this_property": ["r²SCAN+rVV10 single point with electric field gradients, 2 runs (8 atoms): 18 s (864 k-points) and 30 s (1,760 k-points) on 16 vCPUs (AMD EPYC).", "r²SCAN+rVV10 single point (8 atoms, 384 k-points): 16 s on 16 vCPUs (AMD EPYC).", "Together these used 17 vCPU-minutes."]}}